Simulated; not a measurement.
{"formula": "ZrFe3Ge2", "space_group": "P6_3/mmc", "property": "optical response and colour of a metal", "method": {"name": "r²SCAN", "program": "dft", "known_error": "In our tests on 21 metals, its reflectance near 633 nm missed the measured one by 4 percentage points in the median, but by 19 to 28 in copper, TiN and AuAl₂, and in an earlier test by 38 in VN."}, "notes": ["The spectrum is that of independent particles, without local fields or spin–orbit coupling. The free electrons' damping isn't calculated, but taken as 0.1 eV. The transitions between bands are smeared by 0.1 eV, and their lifetimes, which would smooth peaks and dips, are left out.", "A reflectance is a flat surface's at normal incidence, and the colour is that of its mirror reflection in daylight. They and ε are means over polarisations. The film is free-standing and has that mean ε, and the sunlight is AM1.5G. The sphere is far smaller than the wavelength, and a value for a range is a mean over photon energy.", "These are the figures of the magnetic order that is given, and can change much with that order. The plasma energy and colour can be far off if the moments are false.", "The lowest plasmon is taken as the first energy at which ε₁ rises through zero with an ε₂ under 2, or under 5 if that zero is sharp. The strongest peak of energy loss can lie far higher. Over 8 eV ε₁ often grazes zero, so the plasmon can be many eV wide, and another zero could have counted. Its energy hasn't been tested against measurement.", "The remaining notes are on the crystal's structure and ground state.", "r²SCAN puts the magnetic metals Cr, Fe and Co too low in energy beside many of their compounds, so one that has been made can seem unstable, most of all where that element is among its competing phases.", "r²SCAN can give a metal moments that are too large, or that the real one lacks, and can choose the wrong order."], "structure": {"cell": {"a": 4.002, "c": 12.622}, "sites": [["Zr", "2b", 0, 0, 0.25], ["Fe", "2a", 0, 0, 0], ["Fe", "4f", "1/3", "2/3", 0.0753], ["Ge", "4f", "1/3", "2/3", 0.6214]], "relaxed_in": "r²SCAN", "starting_structure": "a calculated one from the Alexandria database"}, "values": {"unscreened_plasma_energy_of_free_electrons_eV": 3.36, "least_unscreened_plasma_energy_over_polarisations_eV": 2.91, "polarisation_of_plasmon_and_onset": "across c", "lowest_plasmon_eV": 17.97, "interband_onset_eV": null, "reflectance_percent": {"450 nm": 47, "550 nm": 53, "633 nm": 59, "650 nm": 60}, "permittivity_at_633_nm": {"ε1": -4.8, "ε2": 21}, "interband_ε2": {"0.5 eV": 75, "0.75 eV": 48, "1 eV": 29, "1.25 eV": 28, "1.5 eV": 29, "2 eV": 20, "3 eV": 11, "5 eV": 9.9}, "plasmonic_quality_−ε1/ε2_at_633_nm": 0.23, "colour_CIELAB": {"L*": 78, "a*": 2, "b*": 7, "C*": 7}, "sunlight_absorbed_by_an_opaque_piece_percent": 43, "daylight_through_a_10_nm_film_percent": 26, "width_of_hyperbolic_range_eV": 0.0, "absorption_of_a_small_sphere_in_water_um2_per_um3": {"400 to 700 nm": 17, "700 to 1350 nm": 4.8}, "mean_interband_ε2_from_800_to_2500_nm": 38}, "ground_state": {"method": "r²SCAN", "program": "dft", "energy_above_hull_meV_per_atom": 38, "magnetic_order": "antiferromagnetic"}, "notes_on_the_results": {"notes": ["The free electrons' plasma energy is 3.36 eV (3.6 across c and 2.9 along c). The plasmon is given for light polarised across c, where the crystal conducts best. That polarisation's ε₁ first rises through zero at 1.08 eV, but with an ε₂ of 23 that is too damped to count as a plasmon. The lowest zero that is sharp, or has little loss, is the plasmon at 17.97 eV.", "For light polarised across c, the ε₂ of the transitions between bands is already over 1 at 0.3 eV, the lowest energy that is looked at, so no onset is given. A clear window, in which it stays under 1 just above the plasmon, is looked for only where the plasmon lies under 5 eV.", "The absorption of a small sphere of it in water has no strong, clear peak between 0.5 and 5 eV, but rises to 49 μm² per μm³ by 5 eV. The sphere's plasmon needs ε₁ near −3.5 and a small ε₂.", "From 2.63 eV to 3.49 eV, ε₁ is negative for one polarisation and positive for another, and that is the widest of several such stretches. But to count as hyperbolic it has to be larger in size than ε₂ in both, and no such range is 0.05 eV wide. Within that stretch it comes nearest at 3.12 eV, where ε is 1.8 + 11i across c and −1.5 + 10i along c."]}, "run_times": {"this_property": ["r²SCAN single point with independent-particle optics (12 atoms, 576 k-points, 184 bands, k·p interpolation between the k-points, spin-polarised): 8.3 min on 4 vCPUs (Intel Xeon Platinum 8488C)."]}}